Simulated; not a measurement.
{"formula": "NbSeI3", "space_group": "C2/c", "property": "orbital make-up of the electronic states", "method": {"name": "r²SCAN+rVV10, with Löwdin's projections of the states", "program": "our DFT code", "known_error": "In our tests on 61 crystals, our DFT code and VASP agreed within 0.05 eV on a centre and 1 point on a share nine times in ten, but another choice of orbitals often changes a share by 10 to 60% of itself, and typically moves a centre by 0.1 eV, or by 0.3 for an early metal's d and 0.7 for a metal's p."}, "notes": ["Our DFT code projects the states on free atoms' orbitals, made orthogonal by Löwdin's method, and our own script averages over energy, so counts and shares are approximate.", "A shell's centre is the mean energy of the middle 80% of its filled states, over all its element's atoms, and its marks are the means around their 10% and 90% points. Its count includes its share of the bonds, so a formally empty shell has one too.", "Energies are from the valence-band top, and states are counted down to −17 eV. A shell may have gaps between its marks, so its centre is a mean and needn't be a level. Weight in a distant band can pull a mark far out, and the centre too.", "The shares of the highest filled and the lowest empty state are means over any states that are degenerate with them. Those within 0.3 eV can differ, since a flatter band nearby can outweigh that state.", "The rest of the states lies in shells that aren't named, such as most elements' outer s, or in no orbital, as between the atoms. Most metals' empty p shells aren't projected on, so their neighbours' counts and shares take in part of that weight.", "These states are calculated without spin–orbit coupling, which would split I 5p and Se 4p."], "caution": "The crystal's structure or ground state is in some doubt; see the notes after the results.", "structure": {"cell": {"a": 7.122, "b": 14.005, "c": 13.749, "beta": 99.65}, "sites": [["Nb", "8f", 0.0678, 0.0611, 0.1568], ["Se", "8f", 0.1541, 0.1919, 0.2952], ["I", "8f", 0.1263, 0.3525, 0.9088], ["I", "8f", 0.1564, 0.1015, 0.5338], ["I", "8f", 0.2551, 0.0555, 0.8085]], "relaxed_in": "r²SCAN+rVV10", "starting_structure": "a calculated one from the Materials Project"}, "values": {"filled_shells": {"Nb 4d": {"electrons_per_atom": 4.0, "centre_eV": null, "lower_mark_eV": null, "upper_mark_eV": -0.4}, "Se 4p": {"electrons_per_atom": 4.0, "centre_eV": -3.7, "lower_mark_eV": null, "upper_mark_eV": -1.3}, "I 5p": {"electrons_per_atom": 5.2, "centre_eV": -2.31, "lower_mark_eV": -4.2, "upper_mark_eV": -0.7}}, "shares_within_0.3_eV_of_the_valence_band_top_percent": {"Nb 4d": 45, "I 5p": 45, "Se 4p": 8, "the rest": 2}, "shares_within_0.3_eV_of_the_conduction_band_bottom_percent": {"Nb 4d": 74, "I 5p": 19, "Se 4p": 4, "the rest": 3}, "shares_of_the_highest_filled_state_percent": {"Nb 4d": 53, "I 5p": 41, "Se 4p": 5, "the rest": 2}, "shares_of_the_lowest_empty_state_percent": {"Nb 4d": 78, "I 5p": 14, "Se 4p": 5, "the rest": 3}}, "ground_state": {"method": "r²SCAN+rVV10", "program": "our DFT code", "energy_above_hull_meV_per_atom": 2, "magnetic_order": "none"}, "notes_on_the_results": {"notes": ["Part of Nb 4d lies far down, among the s bands, which pull its lower mark down to −7.6 eV, and can pull its centre too, which comes out at −2.70 eV, so neither is given as a value.", "Part of Se 4p lies far down, among the s bands, which pull its lower mark down to −6.0 eV, so that isn't given as a value.", "The remaining notes are on the crystal's structure and ground state.", "At its size, the gap in r²SCAN+rVV10 is typically 20 to 40% too narrow, by our tests, and can be under half the real one."]}, "run_times": {"this_property": ["Our DFT code, r²SCAN+rVV10 single point with density of states (20 atoms, 75 k-points, 324-point k-mesh for the density of states): 91 s on 16 vCPUs (AMD EPYC)."]}}